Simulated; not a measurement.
{"formula": "KCa12Si4O18(SO4)2F", "space_group": "R-3m", "property": "lattice thermal conductivity", "of": {"temperature_K": 300}, "method": {"name": "the phonons' Boltzmann equation with three-phonon, four-phonon and isotope scattering, and wave-like tunnelling between branches, on forces from r²SCAN", "program": "The DFT code, phono3py 4.13 and FourPhonon 1.3, with our own scripts for the force constants", "known_error": "In our test of r²SCAN near 300 K on 7 crystals with such strongly damped phonons, it was typically a factor of 1.4 from the measured value, and mostly too low."}, "notes": ["The conductivity is a mean over directions, for the perfect lattice as it is at 0 K, whether or not that survives to this temperature.", "The force constants were fitted to the forces in 32 randomly displaced supercells, with Born charges found by perturbation theory with r²SCAN.", "The strongest bonds set the cubic forces' share, which says little of a loosely held atom.", "The carriers' medians are weighted by the heat that each mode carries, and that of the free path needn't be the product of the other two. These medians follow whichever modes still carry the heat, so more scattering can raise them.", "Branches are counted from the lowest at each wavevector.", "The phonons' mesh has 75 wavevectors, and a listed mode's share of the heat is that of all its equivalent wavevectors together. The modes nearest Γ also stand for the longer waves that the mesh misses, so their shares, and those of the lowest frequencies, depend on the mesh.", "Tunnelling between branches is in the conductivity, and is left out of the shares of the heat and of the medians.", "An element's sites are numbered in the order in which the structure lists them.", "Wavevectors q are in the reciprocal axes of the conventional cell.", "The remaining notes are on the crystal's structure and ground state.", "The gap in r²SCAN is typically 20 to 30% too narrow, by our tests."], "caution": "Some of these results are doubtful; see the notes after them.", "structure": {"cell": {"a": 7.178, "c": 40.998}, "sites": [["K", "3a", 0, 0, 0], ["Ca", "18h", 0.1544, 0.8456, 0.5337], ["Ca", "18h", 0.1575, 0.8425, 0.3982], ["Si", "6c", 0, 0, 0.0828], ["Si", "6c", 0, 0, 0.2041], ["S", "6c", 0, 0, 0.3233], ["O", "6c", 0, 0, 0.1232], ["O", "6c", 0, 0, 0.2446], ["O", "6c", 0, 0, 0.3597], ["O", "6c", 0, 0, 0.4318], ["O", "18h", 0.1119, 0.8881, 0.6891], ["O", "18h", 0.1256, 0.8744, 0.1921], ["O", "18h", 0.1263, 0.8737, 0.0727], ["F", "3b", 0, 0, 0.5]], "relaxed_in": "r²SCAN", "starting_structure": "a measured one from the Crystallography Open Database"}, "values": {"conductivity_W_per_m_K": 1.8, "conductivity_by_axis_W_per_m_K": {"a": 2.0, "b": 2.0, "c": 1.5}, "isotopically_pure_conductivity_W_per_m_K": 1.8, "conductivity_in_100_nm_grains_W_per_m_K": 1.6, "conductivity_by_axis_within_one_100_nm_grain_W_per_m_K": {"a": 1.8, "b": 1.8, "c": 1.2}, "frequency_below_which_heat_is_carried_in_100_nm_grains_cm-1": {"50%": 72, "90%": 220}, "percent_of_heat_by_the_lowest_three_branches_in_100_nm_grains": 62, "lattice_thermal_diffusivity_mm2_per_s": 0.81, "isochoric_heat_capacity_MJ_per_m3_K": 2.26, "heat_carriers": {"median_free_path_nm": 16, "median_speed_km_per_s": 3.3, "median_lifetime_ps": 4.8, "percent_of_heat_capacity_that_carries_half_the_heat": 0.56}, "frequency_below_which_heat_is_carried_cm-1": {"50%": 53, "90%": 186}, "percent_of_heat_by_frequency_cm-1": {"0 to 50": 25, "50 to 100": 50, "100 to 150": 12, "150 to 200": 4, "200 to 250": 2, "250 to 300": 3, "over 300": 4}, "percent_of_heat_by_branch": {"1": 26, "2": 27, "3": 15, "4": 2, "5": 0, "6": 2, "7 to 138": 28}, "modes_that_carry_the_most_heat": [{"branch": 2, "at": "q = (1/5, 0, 0)", "equivalent_wavevectors": 6, "frequency_cm-1": 43, "speed_km_per_s": 3.8, "lifetime_ps": 9.2, "percent_of_heat": 10.9}, {"branch": 1, "at": "q = (1/5, 0, 0)", "equivalent_wavevectors": 6, "frequency_cm-1": 42, "speed_km_per_s": 4.0, "lifetime_ps": 6.0, "percent_of_heat": 7.9}, {"branch": 3, "at": "q = (0, 0, 1)", "equivalent_wavevectors": 2, "frequency_cm-1": 52, "speed_km_per_s": 6.0, "lifetime_ps": 9.4, "percent_of_heat": 7.8}, {"branch": 1, "at": "q = (1/5, 0, 1)", "equivalent_wavevectors": 6, "frequency_cm-1": 52, "speed_km_per_s": 3.3, "lifetime_ps": 8.4, "percent_of_heat": 6.4}, {"branch": 3, "at": "q = (1/5, 0, 0)", "equivalent_wavevectors": 6, "frequency_cm-1": 74, "speed_km_per_s": 4.5, "lifetime_ps": 3.1, "percent_of_heat": 5.3}, {"branch": 2, "at": "q = (1/5, 0, 1)", "equivalent_wavevectors": 6, "frequency_cm-1": 55, "speed_km_per_s": 3.8, "lifetime_ps": 5.3, "percent_of_heat": 5.2}, {"branch": 2, "at": "q = (0, 1/5, 1)", "equivalent_wavevectors": 6, "frequency_cm-1": 50, "speed_km_per_s": 3.3, "lifetime_ps": 6.7, "percent_of_heat": 4.9}, {"branch": 1, "at": "q = (0, 1/5, 1)", "equivalent_wavevectors": 6, "frequency_cm-1": 50, "speed_km_per_s": 3.5, "lifetime_ps": 4.9, "percent_of_heat": 4.1}], "heat_capacity_weighted_anharmonic_linewidth_percent_of_frequency": 4.3, "cubic_forces_at_classical_thermal_displacements_percent_of_harmonic": 15, "four_phonon_percent_of_heat_carrying_phonons_scattering": 11, "tunnelling_percent_of_conductivity": 31}, "ground_state": {"method": "r²SCAN", "program": "dft", "energy_above_hull_meV_per_atom": 0, "magnetic_order": "none"}, "notes_on_the_results": {"notes": ["The conductivity would be 12% higher without four-phonon scattering, and unchanged in the relaxation-time approximation.", "Our own correction for the longest sound waves, which phono3py's mesh samples poorly, gives 16% of the conductivity.", "The grains' walls are taken to scatter every phonon. The conductivity in grains includes 0.56 W/(m K) of tunnelling, which was calculated again with the walls' scattering added to the modes' widths. The values by axis within one grain include tunnelling.", "Tunnelling isn't calculated again for the mean values without four-phonon scattering and with one isotope of each element, but is held at 0.56 W/(m K).", "By the fitted force constants, the lowest optical mode at Γ is 74 cm⁻¹, moving the atoms mostly perpendicular to c, with 54% of its kinetic energy on Ca (40% on Ca1 and 15% on Ca2) and 46% on O (29% on O6); and the lowest mode of the waves that double the cell, at q = (0, 0, 3/2), is 40 cm⁻¹, moving the atoms mostly perpendicular to c, with 50% of its kinetic energy on Ca (31% on Ca1 and 19% on Ca2), 34% on O (12% on O6) and 13% on Si. A mode can be low because its atoms are heavy, so these shares needn't show which atom is held most loosely.", "At 300 K its phonons are strongly damped. Heat then also shifts their frequencies, which is left out, and can change the value by a third or more.", "A separate calculation of its harmonic spectrum, by frozen waves, found no imaginary mode at its own wavevectors."]}, "run_times": {"this_property": ["Drawing of randomly displaced supercells: 4 s on 4 vCPUs (AMD EPYC).", "r²SCAN single point, 36 runs: from 13 s (138 atoms, 2 k-points) to 58 s (230 atoms, 4 k-points) on 16 vCPUs (AMD EPYC), summing to 15 min.", "r²SCAN DFPT permittivity and Born charges with their ground state (46 atoms, 25 k-points, further k-points of its own for the field's response): 25 s on 16 vCPUs (AMD EPYC).", "phono3py and FourPhonon, phonon Boltzmann transport with three-phonon scattering and randomly sampled four-phonon processes, after a fit of force constants to given forces (46 atoms, 75 three-phonon q-points): 3.8 min on 16 vCPUs (AMD EPYC).", "Together these used 5.1 vCPU-hours."]}}